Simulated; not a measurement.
{"formula": "Rb2Ga2O(BO3)2", "space_group": "P2_1/c", "property": "effective masses", "method": {"name": "r²SCAN without spin–orbit coupling or phonons, as the bare bands' conductivity masses, averaged over each edge's carriers at 300 K", "program": "The DFT code and BoltzTraP2 26.3.1", "known_error": "We have no test on bands as narrow as its holes', whose masses depend strongly on the functional, and whose real carriers often hop as small polarons, while in our tests the electrons' masses of 12 semiconductors were 8% off HSE06's."}, "notes": ["A carrier's mass is the harmonic mean over directions.", "The distance to the next band is the least at one k-point, among the states within 0.1 eV of the edge.", "A density-of-states mass gives the effective density of states at 300 K, and can lie under the conductivity mass where a band isn't parabolic.", "The remaining notes are on the crystal's structure and ground state.", "The gap in r²SCAN is typically 20 to 30% too narrow, by our tests."], "values": {"electron_mass_mₑ": 0.49, "electron_masses_by_direction_mₑ": {"at 13° from [10−1]": 0.47, "along b": 0.5, "at 6° from [101]": 0.51}, "electron_density_of_states_mass_mₑ": 0.49, "effective_density_of_conduction_states_at_300_K_per_cm3": 8.6e+18, "conduction_bottom_at": "Γ", "distance_to_the_next_conduction_band_eV": 1.07, "hole_mass_mₑ": 20, "hole_masses_by_direction_mₑ": {"at 22° from a": 15, "along b": 24, "at 4° from [101]": 25}, "hole_density_of_states_mass_mₑ": 9.6, "effective_density_of_valence_states_at_300_K_per_cm3": 7.5e+20, "valence_top_at": "Γ", "distance_to_the_next_valence_band_eV": 0.0}, "structure": {"cell": {"a": 8.743, "b": 7.805, "c": 11.949, "beta": 104.01}, "sites": [["Rb", "4e", 0.0316, 0.1262, 0.1261], ["Rb", "4e", 0.4414, 0.6213, 0.8472], ["Ga", "4e", 0.186, 0.5659, 0.1339], ["Ga", "4e", 0.3464, 0.1206, 0.8875], ["B", "4e", 0.1545, 0.0937, 0.4131], ["B", "4e", 0.3137, 0.6322, 0.5615], ["O", "4e", 0.0178, 0.0041, 0.3674], ["O", "4e", 0.1878, 0.7053, 0.5947], ["O", "4e", 0.2116, 0.1994, 0.3408], ["O", "4e", 0.2422, 0.0705, 0.5239], ["O", "4e", 0.2881, 0.027, 0.0122], ["O", "4e", 0.3247, 0.5352, 0.2722], ["O", "4e", 0.4549, 0.7177, 0.58]], "relaxed_in": "r²SCAN", "starting_structure": "a measured one from the Crystallography Open Database"}, "ground_state": {"method": "r²SCAN", "program": "dft", "energy_above_hull_meV_per_atom": 0, "magnetic_order": "none"}, "run_times": {"this_property": ["r²SCAN single point with band energies, 5 runs (52 atoms, 12 k-points): from 21 s (bands at 26 k-points) to 3.0 min (bands at 320 k-points) on 16 vCPUs (AMD EPYC), summing to 8.2 min.", "BoltzTraP2, band interpolation and Boltzmann transport (52 atoms, 11 bands, 278 irreducible k-points): 4 s on 4 vCPUs (AMD EPYC).", "Together these used 2.2 vCPU-hours."]}}